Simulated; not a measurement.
{"formula": "Sr2ZnSbP", "space_group": "Cmc2_1", "property": "Bader charges", "method": {"name": "r²SCAN+rVV10, with Bader's analysis of the density", "program": "our DFT code", "known_error": "In our tests on over 100 crystals, our DFT code's and VASP's mean charges of an element differed by 0.01 e in the median, and by about 0.3 e at most, in perchlorates, where our DFT code's match a calculation with all the electrons."}, "notes": ["A Bader charge is not an oxidation state: in a salt it's usually smaller, and in an alloy it also counts how the atoms share the space.", "Our own script averages the atoms' charges, and gives any maximum of the density on a bond between two like atoms of a non-metal or metalloid to those atoms.", "The values leave out spin–orbit coupling."], "caution": "The crystal's structure or ground state is in some doubt; see the notes after the results.", "values": {"mean_charges_e": {"Sr": 1.43, "Zn": 0.18, "Sb": -1.34, "P": -1.7}, "mean_basin_volumes_Å3": {"Sr": 20.4, "Zn": 19.1, "Sb": 47.6, "P": 36.4}}, "structure": {"cell": {"a": 4.351, "b": 18.385, "c": 7.192}, "sites": [["Sr", "4a", 0, 0.0115, 0], ["Sr", "4a", 0, 0.1925, 0.2413], ["Zn", "4a", 0, 0.3741, 0.0696], ["Sb", "4a", 0, 0.1657, 0.7455], ["P", "4a", 0, 0.4282, 0.7765]], "relaxed_in": "r²SCAN+rVV10", "starting_structure": "a calculated one, made by putting other elements into a structure from the Materials Project or the Crystallography Open Database and relaxing it with the learned potential PET-OMat"}, "ground_state": {"method": "r²SCAN+rVV10", "program": "our DFT code", "energy_above_hull_meV_per_atom": 0, "magnetic_order": "none"}, "notes_on_the_results": {"notes": ["The remaining notes are on the crystal's structure and ground state.", "In r²SCAN+rVV10, a gap as narrow as this crystal's is often half the real one, or less."]}, "run_times": {"this_property": ["Our DFT code, r²SCAN+rVV10 single point with Bader charges (10 atoms, 160 k-points): 49 s on 4 vCPUs (AMD EPYC)."]}}